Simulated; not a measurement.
{"material": "amorphous SiO₂/largely crystalline HfO₂ with an oxide layer of 50% Al and 50% Ba", "family": "dipole layers between amorphous silica and largely crystalline hafnia", "design": {"dopant": "Ba", "codopant": "Al", "share": 50}, "added_cations_1e14_per_cm2": {"Al": 3.63, "Ba": 3.63}, "method": "Learned potentials made this structure. NEP89 quenched the two films, and PET-MAD relaxed them, and then, with every mass set to 25 u, melted the middle of the stack at 5000 K, held it at 3200 K for 4.5 ps, cooled it to 1400 K in 9 ps and then to 100 K, and relaxed it. r²SCAN at 500 eV (PAW, Γ point, dipole correction) then relaxed it for up to 12 steps, towards 0.12 eV/Å. Atoms tagged 0 stayed where the potentials put them, and those tagged 2 moved as one body. The undoped stacks' and crystalline oxides' values were calculated beforehand in the DFT code, with the same PAW files. A threshold shift is the vacuum step of a blank, which is the same stack with a layer of HfO₂, less this stack's.", "check_against_measurements": "This method missed its check: for six elements, differences between mean shifts were 0.32 V off, where 0.25 was allowed and predicting no change gives 0.44. That supports a large change's direction, and not its size. The other quantities are unchecked. Measured with Al alone, in other stacks: +40 mV for each 10¹⁴/cm² (Suarez-Segovia et al., IEEE Electron Device Letters), and +0.12 V for 0.56 nm of its oxide (Zheng et al., IEEE Transactions on Electron Devices, 2022). No measured shift was compared for Ba.", "limits": "There is no silicon channel, gate metal or fixed charge, and the layer was put at the interface by hand. The potentials have no explicit long-range electrostatics. PET-MAD's energies favour large dipoles more than r²SCAN's do, so it probably exaggerates differences between layers. The slab's free faces can set its gap. The melt's height is fixed by an assumed volume for each oxide, which the added thickness mostly repeats.", "note": "This is one small glass. Its step scatters from glass to glass by 0.6 to 1.2 V, depending on the layer, so only the mean of many is a prediction. A state's shares are as the DFT code divides it among the atoms, and another division would give other shares.", "zero_of_the_shifts": "The blank only adds HfO₂ to HfO₂, which should shift nothing, yet its vacuum step lies 0.26 ± 0.05 V from that of the stack with no layer, for an unknown cause. So the zero of these shifts is unsure by about that much, and those from the blank were mostly more negative than the measured ones.", "threshold_shift_of_all_cells_V": {"mean": -0.695, "standard_error": 0.081, "cells": 128, "mean_from_the_stack_with_no_layer": -0.43}, "r2SCAN": {"vacuum_step_hafnia_less_silica_eV": -2.074, "slab_gap_eV": 3.342, "highest_filled_state_shares": {"O": 0.94, "Si": 0.04, "Hf": 0.0, "Ba": 0.02, "Al": 0.0}, "lowest_empty_state_shares": {"O": 0.39, "Si": 0.0, "Hf": 0.61, "Ba": 0.0, "Al": 0.0}, "threshold_shift_V": 0.384, "largest_force_left_eV_per_angstrom": 0.096, "dopants": {"Al": {"effective_coordination_number": 4.15, "oxygen_bond_angstrom": 1.786, "share_of_its_oxygens_on_Si": 0.4, "share_of_its_oxygens_on_Hf": 0.6}, "Ba": {"effective_coordination_number": 5.36, "oxygen_bond_angstrom": 2.728, "share_of_its_oxygens_on_Si": 0.72, "share_of_its_oxygens_on_Hf": 0.33}}, "Si_O_Si_bridges": 41, "oxygens_on_one_Si": 14, "O_O_bonds": 0}, "structure_from_the_learned_potentials": {"cell_angstrom": [10.5, 10.5, 29.0], "elements": "O O O O O O O O O Si O O Si Si O Si Si Si O O O O O O O Si O O O O O Si O O O O O O O O O O Si Si Si O Si O O O Si O O O Si Si O O Si Si Si O Si O Si Si O O Si O Si Si O Hf O O O O O O O Hf Hf O O O Hf Hf O Hf O O O Hf Hf O Hf O O O Hf O O O O O O Hf O O O O Hf O O Hf O Hf Hf O O O O Hf O Hf O O O O O Hf O Hf Hf O Hf Hf O Hf O Hf O O O O O O Ba O Ba Al Al O Ba O O Ba Al O Al O", "tags": "100100010010101110101101110110001101111000110010000000101110111110110000222121121221112121122211111112121211212221111122122112111222221221222122111111111111111111", "positions_angstrom": [[2.312, 2.622, 10.06], [7.977, 2.748, 6.796], [0.426, 9.484, 7.378], [1.379, 0.607, 13.914], [2.584, 2.646, 5.668], [4.185, 0.449, 6.13], [9.515, 9.741, 5.192], [1.672, 5.935, 9.806], [2.039, 4.202, 7.695], [7.746, 1.691, 7.992], [0.154, 10.376, 11.933], [6.371, 1.012, 7.535], [3.251, 1.826, 8.999], [0.568, 9.525, 5.752], [6.443, 6.026, 15.33], [5.068, 4.332, 9.229], [1.596, 6.087, 11.418], [9.56, 9.828, 8.166], [6.305, 10.394, 10.114], [1.297, 8.131, 5.255], [8.453, 6.261, 10.036], [3.828, 0.461, 9.72], [8.597, 4.931, 5.555], [8.93, 8.264, 11.799], [7.548, 2.131, 9.55], [2.313, 3.088, 11.602], [0.085, 3.268, 6.167], [8.065, 5.913, 12.647], [4.955, 4.303, 10.803], [8.351, 9.051, 7.411], [9.152, 0.88, 7.996], [5.559, 10.349, 6.788], [3.556, 2.409, 12.361], [10.478, 6.074, 11.756], [2.138, 6.81, 7.43], [0.888, 2.489, 12.167], [9.717, 9.412, 9.69], [5.464, 3.666, 13.82], [2.164, 4.647, 11.976], [9.245, 4.48, 8.139], [2.243, 1.184, 7.821], [7.773, 6.522, 7.506], [8.944, 6.632, 11.548], [6.809, 10.414, 16.394], [9.147, 3.828, 6.63], [1.614, 5.299, 5.372], [5.097, 2.365, 12.929], [8.038, 7.598, 5.169], [1.598, 0.23, 5.419], [6.657, 4.666, 8.765], [1.607, 3.85, 6.176], [4.051, 5.562, 8.688], [10.165, 6.702, 6.535], [6.602, 9.758, 5.648], [7.05, 1.154, 10.752], [1.216, 6.734, 6.095], [9.518, 1.804, 13.714], [6.904, 10.306, 18.038], [4.936, 9.709, 9.58], [2.69, 1.112, 6.252], [5.578, 7.399, 15.503], [2.284, 7.254, 12.234], [9.348, 9.711, 11.221], [4.546, 8.542, 10.569], [0.266, 1.189, 12.914], [8.066, 5.465, 8.686], [4.459, 2.878, 8.594], [8.302, 0.412, 11.473], [8.619, 6.443, 6.133], [5.19, 9.317, 8.02], [2.451, 5.576, 8.443], [8.099, 9.102, 5.799], [5.501, 3.87, 22.014], [4.032, 7.371, 23.401], [2.736, 2.124, 23.776], [4.707, 7.182, 16.892], [5.178, 9.12, 23.827], [4.693, 3.816, 19.334], [4.353, 1.322, 19.044], [8.031, 3.872, 21.824], [9.36, 5.741, 19.568], [6.618, 5.62, 22.304], [1.367, 2.124, 22.301], [1.764, 2.129, 20.216], [3.01, 2.095, 15.774], [10.396, 1.938, 16.345], [1.369, 9.122, 22.299], [2.864, 4.0, 16.459], [10.43, 2.12, 23.828], [2.806, 0.391, 19.702], [6.753, 5.58, 20.226], [2.737, 9.125, 23.774], [2.735, 5.627, 23.775], [4.032, 0.37, 23.404], [8.328, 4.054, 19.709], [6.698, 9.04, 20.158], [2.652, 3.941, 19.62], [6.259, 8.906, 16.073], [3.74, 9.221, 18.932], [5.072, 3.946, 16.616], [5.534, 8.572, 18.404], [2.782, 7.372, 21.816], [1.515, 9.163, 20.151], [5.176, 5.62, 23.826], [4.65, 6.989, 19.467], [7.986, 5.623, 23.78], [7.071, 1.985, 19.883], [5.754, 2.426, 18.27], [0.251, 3.873, 22.014], [9.682, 0.605, 18.652], [0.252, 7.373, 22.014], [10.43, 9.122, 23.827], [9.282, 7.372, 23.406], [3.219, 10.017, 15.627], [9.811, 3.078, 19.108], [5.431, 5.5, 18.291], [1.567, 0.54, 18.058], [0.342, 9.285, 18.298], [4.03, 3.87, 23.404], [8.032, 0.372, 21.822], [1.45, 7.635, 18.035], [7.988, 2.124, 23.781], [8.033, 7.371, 21.822], [1.483, 0.537, 15.878], [1.764, 5.628, 20.217], [6.619, 2.122, 22.306], [6.929, 7.085, 18.132], [5.641, 1.096, 16.445], [1.772, 4.98, 15.264], [2.781, 0.373, 21.818], [5.504, 0.372, 22.014], [9.284, 0.371, 23.405], [0.253, 0.372, 22.01], [1.367, 5.624, 22.3], [2.662, 7.363, 19.562], [5.178, 2.121, 23.831], [6.62, 9.122, 22.304], [8.095, 0.137, 19.688], [5.506, 7.371, 22.013], [9.282, 3.872, 23.408], [7.987, 9.125, 23.779], [8.099, 7.153, 19.756], [2.779, 3.872, 21.82], [10.429, 5.622, 23.829], [6.217, 2.001, 11.819], [7.883, 3.35, 15.368], [0.394, 9.419, 16.301], [4.971, 0.989, 13.814], [3.206, 9.619, 12.42], [9.194, 8.801, 19.354], [5.43, 6.336, 12.058], [0.29, 2.038, 18.156], [6.344, 4.217, 15.264], [7.046, 4.057, 18.149], [9.966, 4.537, 13.888], [1.726, 3.231, 17.928], [8.091, 0.38, 15.645], [2.236, 7.499, 15.482], [8.877, 1.902, 15.357], [4.684, 7.728, 14.237], [4.239, 0.91, 15.366], [3.242, 5.323, 18.038]]}, "structure_after_r2SCAN": {"cell_angstrom": [10.5, 10.5, 29.0], "elements": "O O O O O O O O O Si O O Si Si O Si Si Si O O O O O O O Si O O O O O Si O O O O O O O O O O Si Si Si O Si O O O Si O O O Si Si O O Si Si Si O Si O Si Si O O Si O Si Si O Hf O O O O O O O Hf Hf O O O Hf Hf O Hf O O O Hf Hf O Hf O O O Hf O O O O O O Hf O O O O Hf O O Hf O Hf Hf O O O O Hf O Hf O O O O O Hf O Hf Hf O Hf Hf O Hf O Hf O O O O O O Ba O Ba Al Al O Ba O O Ba Al O Al O", "tags": "100100010010101110101101110110001101111000110010000000101110111110110000222121121221112121122211111112121211212221111122122112111222221221222122111111111111111111", "positions_angstrom": [[2.277, 2.457, 10.148], [7.977, 2.748, 6.796], [0.426, 9.484, 7.378], [1.371, 0.185, 14.077], [2.584, 2.646, 5.668], [4.185, 0.449, 6.13], [9.515, 9.741, 5.192], [1.703, 5.852, 9.85], [2.039, 4.202, 7.695], [7.746, 1.691, 7.992], [0.148, 10.094, 12.031], [6.371, 1.012, 7.535], [3.248, 1.796, 9.023], [0.568, 9.525, 5.752], [6.808, 5.263, 15.56], [5.06, 4.333, 9.239], [1.62, 5.897, 11.47], [9.56, 9.828, 8.166], [6.4, 10.272, 10.076], [1.297, 8.131, 5.255], [8.498, 6.198, 10.054], [3.891, 0.446, 9.718], [8.597, 4.931, 5.555], [8.801, 8.18, 11.766], [7.524, 2.1, 9.564], [2.256, 2.848, 11.712], [0.085, 3.268, 6.167], [8.11, 5.765, 12.65], [4.96, 4.305, 10.811], [8.351, 9.051, 7.411], [9.152, 0.88, 7.996], [5.559, 10.349, 6.788], [3.555, 2.25, 12.448], [10.529, 6.112, 11.832], [2.138, 6.81, 7.43], [0.918, 2.129, 12.341], [9.738, 9.386, 9.689], [5.556, 3.118, 14.021], [1.953, 4.391, 12.021], [9.245, 4.48, 8.139], [2.243, 1.184, 7.821], [7.773, 6.522, 7.506], [8.973, 6.546, 11.578], [6.881, 9.606, 16.558], [9.147, 3.828, 6.63], [1.614, 5.299, 5.372], [5.07, 1.984, 13.014], [8.038, 7.598, 5.169], [1.598, 0.23, 5.419], [6.657, 4.666, 8.765], [1.607, 3.85, 6.176], [4.051, 5.562, 8.688], [10.165, 6.702, 6.535], [6.602, 9.758, 5.648], [7.07, 1.064, 10.736], [1.216, 6.734, 6.095], [9.534, 1.372, 13.914], [6.958, 9.594, 18.217], [4.974, 9.685, 9.576], [2.69, 1.112, 6.252], [5.813, 6.529, 15.703], [2.488, 6.936, 12.305], [9.317, 9.61, 11.222], [4.545, 8.515, 10.543], [0.293, 0.839, 13.098], [8.066, 5.465, 8.686], [4.413, 2.885, 8.624], [8.364, 0.39, 11.457], [8.619, 6.443, 6.133], [5.19, 9.317, 8.02], [2.451, 5.576, 8.443], [8.099, 9.102, 5.799], [5.576, 2.807, 22.171], [4.106, 6.307, 23.558], [2.81, 1.06, 23.933], [4.845, 6.263, 17.022], [5.253, 8.057, 23.984], [4.697, 2.737, 19.433], [4.521, 0.175, 19.415], [8.105, 2.808, 21.981], [9.406, 4.704, 19.706], [6.692, 4.557, 22.462], [1.442, 1.06, 22.458], [1.821, 1.071, 20.351], [3.116, 1.318, 16.016], [10.45, 1.04, 16.577], [1.443, 8.059, 22.456], [2.912, 3.23, 16.657], [10.504, 1.057, 23.985], [2.856, -0.688, 19.85], [6.811, 4.547, 20.384], [2.811, 8.062, 23.931], [2.81, 4.563, 23.932], [4.106, -0.693, 23.561], [8.38, 3.02, 19.879], [6.818, 8.041, 20.294], [2.688, 2.92, 19.809], [6.44, 8.043, 16.336], [3.75, 8.193, 18.932], [5.095, 3.311, 16.728], [5.605, 7.608, 18.571], [2.856, 6.309, 21.974], [1.568, 8.109, 20.261], [5.251, 4.556, 23.984], [4.745, 6.066, 19.635], [8.06, 4.56, 23.938], [7.145, 0.963, 20.148], [5.836, 1.303, 18.548], [0.326, 2.81, 22.172], [9.858, -0.408, 18.899], [0.327, 6.309, 22.171], [10.504, 8.059, 23.984], [9.357, 6.308, 23.564], [3.284, 9.298, 15.436], [9.873, 2.034, 19.349], [5.502, 4.503, 18.495], [1.706, -0.414, 18.159], [0.451, 8.291, 18.325], [4.105, 2.806, 23.562], [8.106, -0.691, 21.979], [1.525, 6.641, 18.056], [8.062, 1.06, 23.939], [8.108, 6.308, 21.98], [1.574, -0.255, 15.998], [1.783, 4.602, 20.391], [6.693, 1.059, 22.464], [6.985, 6.074, 18.318], [5.642, 0.21, 16.531], [1.847, 4.212, 15.462], [2.856, -0.691, 21.975], [5.578, -0.691, 22.172], [9.359, -0.693, 23.562], [0.327, -0.691, 22.168], [1.441, 4.56, 22.458], [2.716, 6.271, 19.584], [5.253, 1.058, 23.988], [6.694, 8.058, 22.461], [8.226, -0.874, 19.846], [5.58, 6.308, 22.171], [9.356, 2.808, 23.565], [8.062, 8.061, 23.937], [8.188, 6.143, 19.897], [2.853, 2.809, 21.977], [10.503, 4.559, 23.986], [6.143, 1.78, 11.82], [7.949, 2.648, 15.602], [0.552, 8.561, 16.343], [4.88, 0.53, 13.75], [2.951, 9.457, 12.206], [9.23, 7.766, 19.293], [5.486, 6.39, 11.942], [0.41, 1.067, 18.378], [6.425, 3.513, 15.486], [7.063, 2.952, 18.342], [9.642, 4.165, 13.964], [1.775, 2.332, 18.113], [8.127, -0.327, 15.801], [2.471, 6.732, 15.331], [8.955, 1.217, 15.58], [4.955, 6.857, 14.423], [4.304, 0.216, 15.349], [3.294, 4.462, 18.342]]}, "run_times": ["melt and quench of 2 cells with the learned potential PET-MAD, 64 runs (162 atoms): 2,515 to 5,271 s each on 4 vCPUs (AMD EPYC, Intel Xeon).", "r²SCAN relaxation, 128 runs (162 atoms): 84 to 915 s each on 16 vCPUs (AMD EPYC, Intel Xeon).", "HSE06 single point, 4 runs (162 atoms): 379 to 1,149 s each on 16 vCPUs (AMD EPYC, Intel Xeon)."]}